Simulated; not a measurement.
{"series": "A molecule parts over two of the surface's atoms (the etchant: HF; the proton's relay: HF; the atoms to which its halves are drawn: a cation and AsH)", "what_changes": "the surface and its site", "about": "These values are gathered from the members' own records, and the series may have further members that aren't given here. A pair of members is compared in the methods that have both. The methods disagree on it if two put it in opposite orders, each by more than any stated margin, and it's otherwise too close to tell if one is within that margin. Signs are counted likewise. A percentage is null where the mean size is within the margin. Agreement between methods doesn't show that they're right.", "quantities": [{"quantity": "the barrier from the lowest earlier minimum on the surface to the saddle, in eV", "methods_and_checks": ["Plane-wave PAW DFT on slabs in the DFT code, with no zero-point terms. A learned potential proposed the structures, r²SCAN+rVV10 converged them, and any other method is a single point on those. This sort of step hasn't been checked against measurements. Where 17 saddles from the same search were set against experiments, mostly for small molecules on silicon and metals, r²SCAN+rVV10's energy from the gas was off by 0.38 eV on average (70% of their mean size), and too low in 16. RPBE has no dispersion term, so can put a state that dispersion binds, as it does a large adsorbed molecule, far too high. The methods' agreement is therefore also counted without it."], "members": [{"member": "GaAs(100)-(2×2), ending in As dimers with one H each; Ga and AsH", "r²SCAN+rVV10": 1.03, "HSE06-D3(BJ)": 1.23, "rev-vdW-DF2": 0.96, "RPBE": 1.15, "ωB97M-V": 1.14}, {"member": "GaAs(110), with one OH on each top Ga and one H on each top As; Ga and AsH", "r²SCAN+rVV10": 2.49, "HSE06-D3(BJ)": 2.7, "rev-vdW-DF2": 2.33, "RPBE": 2.35, "ωB97M-V": 2.55}], "agreement": {"margin": 0.03, "all methods but RPBE": {"on_each_member's_sign": {"agree": 2, "disagree": 0}, "on_each_pair's_order": {"agree": 1, "disagree": 0}}, "all methods": {"on_each_member's_sign": {"agree": 2, "disagree": 0}, "on_each_pair's_order": {"agree": 1, "disagree": 0}}, "HSE06-D3(BJ) against r²SCAN+rVV10": {"on_each_member's_sign": {"agree": 2, "disagree": 0}, "on_each_pair's_order": {"agree": 1, "disagree": 0}, "mean_difference": 0.205, "mean_absolute_difference_as_percent_of_the_mean_size": 11.6, "mean_absolute_difference_in_changes_between_members_as_percent_of_their_mean_size": 0.7}, "rev-vdW-DF2 against r²SCAN+rVV10": {"on_each_member's_sign": {"agree": 2, "disagree": 0}, "on_each_pair's_order": {"agree": 1, "disagree": 0}, "mean_difference": -0.115, "mean_absolute_difference_as_percent_of_the_mean_size": 6.5, "mean_absolute_difference_in_changes_between_members_as_percent_of_their_mean_size": 6.2}, "ωB97M-V against r²SCAN+rVV10": {"on_each_member's_sign": {"agree": 2, "disagree": 0}, "on_each_pair's_order": {"agree": 1, "disagree": 0}, "mean_difference": 0.085, "mean_absolute_difference_as_percent_of_the_mean_size": 4.8, "mean_absolute_difference_in_changes_between_members_as_percent_of_their_mean_size": 3.4}, "RPBE against r²SCAN+rVV10": {"on_each_member's_sign": {"agree": 2, "disagree": 0}, "on_each_pair's_order": {"agree": 1, "disagree": 0}, "mean_difference": -0.01, "mean_absolute_difference_as_percent_of_the_mean_size": 7.4, "mean_absolute_difference_in_changes_between_members_as_percent_of_their_mean_size": 17.8}}}, {"quantity": "the largest rise on the whole way from the reactants to the products, any desorption included, in eV", "methods_and_checks": ["Plane-wave PAW DFT on slabs in the DFT code, with no zero-point terms. A learned potential proposed the structures, r²SCAN+rVV10 converged them, and any other method is a single point on those. This sort of step hasn't been checked against measurements. Where 17 saddles from the same search were set against experiments, mostly for small molecules on silicon and metals, r²SCAN+rVV10's energy from the gas was off by 0.38 eV on average (70% of their mean size), and too low in 16. RPBE has no dispersion term, so can put a state that dispersion binds, as it does a large adsorbed molecule, far too high. The methods' agreement is therefore also counted without it."], "members": [{"member": "GaAs(100)-(2×2), ending in As dimers with one H each; Ga and AsH", "r²SCAN+rVV10": 1.03, "HSE06-D3(BJ)": 1.23, "rev-vdW-DF2": 0.96, "RPBE": 1.15, "ωB97M-V": 1.14}, {"member": "GaAs(110), with one OH on each top Ga and one H on each top As; Ga and AsH", "note": "It includes the relay's own desorption. In r²SCAN+rVV10 its surface after the step lies 1.00 eV above the lowest product found, so a better way to the gas may need up to that much less.", "r²SCAN+rVV10": 2.62, "HSE06-D3(BJ)": 2.85, "rev-vdW-DF2": 2.42, "RPBE": 2.35, "ωB97M-V": 2.55}], "agreement": {"margin": 0.03, "all methods but RPBE": {"on_each_member's_sign": {"agree": 2, "disagree": 0}, "on_each_pair's_order": {"agree": 1, "disagree": 0}}, "all methods": {"on_each_member's_sign": {"agree": 2, "disagree": 0}, "on_each_pair's_order": {"agree": 1, "disagree": 0}}, "HSE06-D3(BJ) against r²SCAN+rVV10": {"on_each_member's_sign": {"agree": 2, "disagree": 0}, "on_each_pair's_order": {"agree": 1, "disagree": 0}, "mean_difference": 0.215, "mean_absolute_difference_as_percent_of_the_mean_size": 11.8, "mean_absolute_difference_in_changes_between_members_as_percent_of_their_mean_size": 1.9}, "rev-vdW-DF2 against r²SCAN+rVV10": {"on_each_member's_sign": {"agree": 2, "disagree": 0}, "on_each_pair's_order": {"agree": 1, "disagree": 0}, "mean_difference": -0.135, "mean_absolute_difference_as_percent_of_the_mean_size": 7.4, "mean_absolute_difference_in_changes_between_members_as_percent_of_their_mean_size": 8.2}, "ωB97M-V against r²SCAN+rVV10": {"on_each_member's_sign": {"agree": 2, "disagree": 0}, "on_each_pair's_order": {"agree": 1, "disagree": 0}, "mean_difference": 0.02, "mean_absolute_difference_as_percent_of_the_mean_size": 4.9, "mean_absolute_difference_in_changes_between_members_as_percent_of_their_mean_size": 11.3}, "RPBE against r²SCAN+rVV10": {"on_each_member's_sign": {"agree": 2, "disagree": 0}, "on_each_pair's_order": {"agree": 1, "disagree": 0}, "mean_difference": -0.075, "mean_absolute_difference_as_percent_of_the_mean_size": 10.7, "mean_absolute_difference_in_changes_between_members_as_percent_of_their_mean_size": 24.5}}}, {"quantity": "the saddle's energy from the gas, in eV", "methods_and_checks": ["Plane-wave PAW DFT on slabs in the DFT code, with no zero-point terms. A learned potential proposed the structures, r²SCAN+rVV10 converged them, and any other method is a single point on those. This sort of step hasn't been checked against measurements. Where 17 saddles from the same search were set against experiments, mostly for small molecules on silicon and metals, r²SCAN+rVV10's energy from the gas was off by 0.38 eV on average (70% of their mean size), and too low in 16. RPBE has no dispersion term, so can put a state that dispersion binds, as it does a large adsorbed molecule, far too high. The methods' agreement is therefore also counted without it."], "members": [{"member": "GaAs(100)-(2×2), ending in As dimers with one H each; Ga and AsH", "r²SCAN+rVV10": 0.15, "HSE06-D3(BJ)": 0.45, "rev-vdW-DF2": 0.22, "RPBE": 0.83, "ωB97M-V": 0.37}, {"member": "GaAs(110), with one OH on each top Ga and one H on each top As; Ga and AsH", "r²SCAN+rVV10": 0.63, "HSE06-D3(BJ)": 0.95, "rev-vdW-DF2": 0.6, "RPBE": 1.3, "ωB97M-V": 0.89}], "agreement": {"margin": 0.03, "all methods but RPBE": {"on_each_member's_sign": {"agree": 2, "disagree": 0}, "on_each_pair's_order": {"agree": 1, "disagree": 0}}, "all methods": {"on_each_member's_sign": {"agree": 2, "disagree": 0}, "on_each_pair's_order": {"agree": 1, "disagree": 0}}, "HSE06-D3(BJ) against r²SCAN+rVV10": {"on_each_member's_sign": {"agree": 2, "disagree": 0}, "on_each_pair's_order": {"agree": 1, "disagree": 0}, "mean_difference": 0.31, "mean_absolute_difference_as_percent_of_the_mean_size": 79.5, "mean_absolute_difference_in_changes_between_members_as_percent_of_their_mean_size": 4.2}, "rev-vdW-DF2 against r²SCAN+rVV10": {"on_each_member's_sign": {"agree": 2, "disagree": 0}, "on_each_pair's_order": {"agree": 1, "disagree": 0}, "mean_difference": 0.02, "mean_absolute_difference_as_percent_of_the_mean_size": 12.8, "mean_absolute_difference_in_changes_between_members_as_percent_of_their_mean_size": 20.8}, "ωB97M-V against r²SCAN+rVV10": {"on_each_member's_sign": {"agree": 2, "disagree": 0}, "on_each_pair's_order": {"agree": 1, "disagree": 0}, "mean_difference": 0.24, "mean_absolute_difference_as_percent_of_the_mean_size": 61.5, "mean_absolute_difference_in_changes_between_members_as_percent_of_their_mean_size": 8.3}, "RPBE against r²SCAN+rVV10": {"on_each_member's_sign": {"agree": 2, "disagree": 0}, "on_each_pair's_order": {"agree": 1, "disagree": 0}, "mean_difference": 0.675, "mean_absolute_difference_as_percent_of_the_mean_size": 173.1, "mean_absolute_difference_in_changes_between_members_as_percent_of_their_mean_size": 2.1}}}, {"quantity": "the adsorption energy, in eV", "methods_and_checks": ["Plane-wave PAW DFT on slabs in the DFT code, with no zero-point terms. A learned potential proposed the structures, r²SCAN+rVV10 converged them, and any other method is a single point on those. This sort of step hasn't been checked against measurements. Where 17 saddles from the same search were set against experiments, mostly for small molecules on silicon and metals, r²SCAN+rVV10's energy from the gas was off by 0.38 eV on average (70% of their mean size), and too low in 16. RPBE has no dispersion term, so can put a state that dispersion binds, as it does a large adsorbed molecule, far too high. The methods' agreement is therefore also counted without it."], "members": [{"member": "GaAs(100)-(2×2), ending in As dimers with one H each; Ga and AsH", "HSE06-D3(BJ)": -0.78, "rev-vdW-DF2": -0.75, "RPBE": -0.32, "ωB97M-V": -0.77}, {"member": "GaAs(110), with one OH on each top Ga and one H on each top As; Ga and AsH", "r²SCAN+rVV10": -1.86, "HSE06-D3(BJ)": -1.75, "rev-vdW-DF2": -1.74, "RPBE": -1.05, "ωB97M-V": -1.66}]}, {"quantity": "the reaction energy, in eV", "methods_and_checks": ["Plane-wave PAW DFT on slabs in the DFT code, with no zero-point terms. A learned potential proposed the structures, r²SCAN+rVV10 converged them, and any other method is a single point on those. This sort of step hasn't been checked against measurements. Where 17 saddles from the same search were set against experiments, mostly for small molecules on silicon and metals, r²SCAN+rVV10's energy from the gas was off by 0.38 eV on average (70% of their mean size), and too low in 16. RPBE has no dispersion term, so can put a state that dispersion binds, as it does a large adsorbed molecule, far too high. The methods' agreement is therefore also counted without it."], "members": [{"member": "GaAs(100)-(2×2), ending in As dimers with one H each; Ga and AsH", "r²SCAN+rVV10": -0.25, "HSE06-D3(BJ)": 0.08, "rev-vdW-DF2": -0.27, "RPBE": -0.09, "ωB97M-V": -0.22}, {"member": "GaAs(110), with one OH on each top Ga and one H on each top As; Ga and AsH", "note": "It's to the lowest product found, which is at another bond or site than the path. The path's own is +0.76 eV in r²SCAN+rVV10. In the lowest product F97 lies 2.0 Å under As60, where it may not get directly from the gas.", "r²SCAN+rVV10": -0.23, "HSE06-D3(BJ)": 0.11, "rev-vdW-DF2": -0.12, "RPBE": 0.24, "ωB97M-V": -0.14}], "agreement": {"margin": 0.03, "all methods but RPBE": {"on_each_member's_sign": {"agree": 0, "disagree": 2}, "on_each_pair's_order": {"agree": 0, "disagree": 0, "too_close_to_tell": 1}}, "all methods": {"on_each_member's_sign": {"agree": 0, "disagree": 2}, "on_each_pair's_order": {"agree": 0, "disagree": 0, "too_close_to_tell": 1}}, "HSE06-D3(BJ) against r²SCAN+rVV10": {"on_each_member's_sign": {"agree": 0, "disagree": 2}, "on_each_pair's_order": {"agree": 0, "disagree": 0, "too_close_to_tell": 1}, "mean_difference": 0.335, "mean_absolute_difference_as_percent_of_the_mean_size": 139.6, "mean_absolute_difference_in_changes_between_members_as_percent_of_their_mean_size": null}, "rev-vdW-DF2 against r²SCAN+rVV10": {"on_each_member's_sign": {"agree": 2, "disagree": 0}, "on_each_pair's_order": {"agree": 0, "disagree": 0, "too_close_to_tell": 1}, "mean_difference": 0.045, "mean_absolute_difference_as_percent_of_the_mean_size": 27.1, "mean_absolute_difference_in_changes_between_members_as_percent_of_their_mean_size": null}, "ωB97M-V against r²SCAN+rVV10": {"on_each_member's_sign": {"agree": 2, "disagree": 0}, "on_each_pair's_order": {"agree": 0, "disagree": 0, "too_close_to_tell": 1}, "mean_difference": 0.06, "mean_absolute_difference_as_percent_of_the_mean_size": 25.0, "mean_absolute_difference_in_changes_between_members_as_percent_of_their_mean_size": null}, "RPBE against r²SCAN+rVV10": {"on_each_member's_sign": {"agree": 1, "disagree": 1}, "on_each_pair's_order": {"agree": 0, "disagree": 0, "too_close_to_tell": 1}, "mean_difference": 0.315, "mean_absolute_difference_as_percent_of_the_mean_size": 131.2, "mean_absolute_difference_in_changes_between_members_as_percent_of_their_mean_size": null}}}]}